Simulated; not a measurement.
{"formula": "ErP3O9", "space_group": "Cc", "property": "band gap", "method": {"name": "HSE06, without phonons or spin–orbit coupling", "program": "our DFT code"}, "notes": ["HSE06's band edges were sought on its k-mesh, at points where the ground state's bands lie at or near their edges, and where its own levels pointed to a narrower gap. So a place that symmetry doesn't fix is usually taken from those bands, and is only rough.", "Real 4f levels can lie within the gap, and absorb light below it.", "Coordinates of k are in the reciprocal axes of the conventional cell.", "The remaining notes are on the crystal's structure and ground state.", "Er is calculated as trivalent, with its 4f electrons held in the core, so their moment and levels are left out. Its PAW file is pslibrary's, regenerated with an added f projector that was set by agreement with VASP."], "caution": "The crystal's structure or ground state is in some doubt; see the notes after the results.", "values": {"band_gap_eV": 7.66, "gap_type": "indirect", "valence_top_at": "near k = (0.51, 0, −0.67)", "conduction_bottom_at": "Γ", "least_direct_gap_eV": 7.7, "least_direct_gap_at": "Γ"}, "structure": {"cell": {"a": 14.116, "b": 6.709, "c": 10.02, "beta": 127.56}, "sites": [["Er", "4a", 0, 0.2335, 0], ["P", "4a", 0.1508, 0.4122, 0.8342], ["P", "4a", 0.2574, 0.0796, 0.7734], ["P", "4a", 0.3485, 0.3949, 0.664], ["O", "4a", 0.065, 0.3204, 0.856], ["O", "4a", 0.1023, 0.4876, 0.1717], ["O", "4a", 0.1361, 0.0094, 0.6298], ["O", "4a", 0.229, 0.4288, 0.479], ["O", "4a", 0.249, 0.2506, 0.8766], ["O", "4a", 0.3196, 0.1838, 0.7021], ["O", "4a", 0.3442, 0.0696, 0.3979], ["O", "4a", 0.3623, 0.453, 0.283], ["O", "4a", 0.4507, 0.3702, 0.6586]], "relaxed_in": "r²SCAN", "starting_structure": "a guess, made by putting other elements into another crystal's structure, and relaxing or resizing it with learned potentials"}, "ground_state": {"method": "r²SCAN", "program": "our DFT code", "energy_above_hull_meV_per_atom": 11, "band_gap_eV": 6.48, "magnetic_order_without_4f_moments": "none"}, "notes_on_the_results": {"notes": ["The remaining notes are on the crystal's structure and ground state.", "The crystal lies 11 meV per atom above another structure of this formula, one from the Materials Project in space group P2_1/m."], "on_the_method": {"known_error": "In our tests on 19 crystals other than halides to which it gave over 6 eV, HSE06 missed the measured gap, mostly an edge of absorption, by 0.65 eV on average, and was usually too narrow."}}, "run_times": {"this_property": ["Our DFT code, HSE06 single point with band energies (26 atoms, 18 k-points, bands at 6 k-points): 4.5 min on 16 vCPUs (Intel Xeon)."]}}